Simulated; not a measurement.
{"formula": "Ba2SrY2Cu2PtO10", "space_group": "C2/m", "property": "lattice thermal conductivity", "of": {"temperature_K": 300}, "method": {"name": "the phonons' Boltzmann equation with three-phonon, four-phonon and isotope scattering but none by spins, and wave-like tunnelling between branches, on forces from r²SCAN", "program": "The DFT code, phono3py 4.13 and FourPhonon 1.3, with our own scripts for the force constants", "known_error": "In our test of r²SCAN near 300 K on 44 crystals that are bonded in three dimensions, it lay typically 13% above single crystals' measured values and 50% above polycrystals', and one in ten was off by a factor of 2. None of those was a metal or a magnet, or held hydrogen."}, "notes": ["The crystal is taken as perfectly ordered, and any mixing of its elements on one kind of site, as in a solid solution, would usually lower the conductivity, and greatly if their masses differ widely.", "The conductivity is a mean over directions, for the perfect lattice as it is at 0 K, whether or not that survives to this temperature.", "The force constants were fitted to the forces in 78 randomly displaced supercells, with Born charges found by perturbation theory with PBEsol+U, on the crystal as relaxed in that, with a U of 7 eV on Cu.", "The forces are those of the antiferromagnetic state that was calculated, at 0 K. Heat that the spins carry is left out, and so is their scattering of phonons. That scattering would lower the lattice's part, above all where the spins are disordered. In our test at 300 K, MnF₂, MnO and MnTe, and NiO and Fe₂O₃ with a U, came out at 0.7 to 1.4 times their measured conductivities, but Cr₂O₃ at 3.4 times.", "The strongest bonds set the cubic forces' share, which says little of a loosely held atom.", "The carriers' medians are weighted by the heat that each mode carries, and that of the free path needn't be the product of the other two. These medians follow whichever modes still carry the heat, so more scattering can raise them.", "Branches are counted from the lowest at each wavevector.", "The phonons' mesh has 378 wavevectors, and a listed mode's share of the heat is that of all its equivalent wavevectors together. The modes nearest Γ also stand for the longer waves that the mesh misses, so their shares, and those of the lowest frequencies, depend on the mesh.", "Tunnelling between branches is in the conductivity, and is left out of the shares of the heat and of the medians.", "The heat capacity and the diffusivity too are the vibrations' alone.", "Wavevectors q are in the reciprocal axes of the conventional cell.", "The values leave out spin–orbit coupling.", "The remaining notes are on the crystal's structure and ground state.", "r²SCAN can choose the wrong magnetic order, or give one to a crystal that really has none."], "caution": "The crystal's structure or ground state is in some doubt; see the notes after the results.", "values": {"conductivity_W_per_m_K": 3.8, "conductivity_by_axis_W_per_m_K": {"a": 3.6, "b": 4.4, "c": 3.8}, "principal_conductivities_W_per_m_K": [2.9, 4.2, 4.4], "isotopically_pure_conductivity_W_per_m_K": 3.8, "conductivity_in_100_nm_grains_W_per_m_K": 2.8, "conductivity_by_axis_within_one_100_nm_grain_W_per_m_K": {"a": 2.8, "b": 3.3, "c": 2.6}, "frequency_below_which_heat_is_carried_in_100_nm_grains_cm-1": {"50%": 76, "90%": 305}, "percent_of_heat_by_the_lowest_three_branches_in_100_nm_grains": 48, "lattice_thermal_diffusivity_mm2_per_s": 1.6, "isochoric_heat_capacity_MJ_per_m3_K": 2.44, "heat_carriers": {"median_free_path_nm": 22, "median_speed_km_per_s": 2.4, "median_lifetime_ps": 8.8, "percent_of_heat_capacity_that_carries_half_the_heat": 0.8}, "frequency_below_which_heat_is_carried_cm-1": {"50%": 53, "90%": 230}, "percent_of_heat_by_frequency_cm-1": {"0 to 50": 46, "50 to 100": 26, "100 to 150": 11, "150 to 200": 5, "200 to 250": 2, "250 to 300": 2, "300 to 350": 2, "350 to 400": 1, "over 400": 5}, "percent_of_heat_by_branch": {"1": 17, "2": 25, "3": 19, "4": 5, "5": 4, "6": 2, "7 to 54": 27}, "modes_that_carry_the_most_heat": [{"branch": 3, "at": "q = (0, 1/9, 0)", "equivalent_wavevectors": 2, "frequency_cm-1": 37, "speed_km_per_s": 5.5, "lifetime_ps": 34, "percent_of_heat": 3.9}, {"branch": 3, "at": "q = (0, 0, 1/7)", "equivalent_wavevectors": 2, "frequency_cm-1": 31, "speed_km_per_s": 4.5, "lifetime_ps": 44, "percent_of_heat": 3.5}, {"branch": 2, "at": "q = (0, 0, 1/7)", "equivalent_wavevectors": 2, "frequency_cm-1": 20, "speed_km_per_s": 3.3, "lifetime_ps": 78, "percent_of_heat": 3.5}, {"branch": 1, "at": "q = (0, 1/9, 1/7)", "equivalent_wavevectors": 4, "frequency_cm-1": 26, "speed_km_per_s": 3.3, "lifetime_ps": 39, "percent_of_heat": 3.0}, {"branch": 2, "at": "q = (0, 1/9, 1/7)", "equivalent_wavevectors": 4, "frequency_cm-1": 28, "speed_km_per_s": 2.9, "lifetime_ps": 44, "percent_of_heat": 2.6}, {"branch": 3, "at": "q = (0, 1/9, 1/7)", "equivalent_wavevectors": 4, "frequency_cm-1": 45, "speed_km_per_s": 4.8, "lifetime_ps": 15, "percent_of_heat": 2.4}, {"branch": 2, "at": "q = (1/3, 1/9, −1/7)", "equivalent_wavevectors": 4, "frequency_cm-1": 39, "speed_km_per_s": 3.6, "lifetime_ps": 22, "percent_of_heat": 2.3}, {"branch": 2, "at": "q = (1/3, 1/9, 0)", "equivalent_wavevectors": 4, "frequency_cm-1": 37, "speed_km_per_s": 3.2, "lifetime_ps": 22, "percent_of_heat": 2.0}], "heat_capacity_weighted_anharmonic_linewidth_percent_of_frequency": 2.0, "cubic_forces_at_classical_thermal_displacements_percent_of_harmonic": 16, "four_phonon_percent_of_heat_carrying_phonons_scattering": 8, "tunnelling_percent_of_conductivity": 10}, "structure": {"cell": {"a": 12.426, "b": 5.737, "c": 7.34, "beta": 105.43}, "sites": [["Ba", "4i", 0.1502, 0, 0.5282], ["Sr", "2a", 0, 0, 0], ["Y", "4i", 0.3099, 0, 0.1253], ["Cu", "4i", 0.4148, 0, 0.8053], ["Pt", "2d", 0, 0.5, 0.5], ["O", "4i", 0.3332, 0, 0.4518], ["O", "8j", 0.0187, 0.2754, 0.7211], ["O", "8j", 0.1755, 0.2637, 0.1205]], "relaxed_in": "r²SCAN", "starting_structure": "a calculated one from the Materials Project"}, "ground_state": {"method": "r²SCAN", "program": "dft", "energy_above_hull_meV_per_atom": 0, "magnetic_order": "antiferromagnetic"}, "notes_on_the_results": {"notes": ["The direction of the lowest principal value lies 34° from the normal to b and c.", "The conductivity would be 8% higher without four-phonon scattering, and unchanged in the relaxation-time approximation.", "Our own correction for the longest sound waves, which phono3py's mesh samples poorly, gives 13% of the conductivity.", "The grains' walls are taken to scatter every phonon. The conductivity in grains includes 0.40 W/(m K) of tunnelling, which was calculated again with the walls' scattering added to the modes' widths. The values by axis within one grain include tunnelling.", "Tunnelling isn't calculated again for the mean values without four-phonon scattering and with one isotope of each element, but is held at 0.40 W/(m K).", "By the fitted force constants, the lowest optical mode at Γ is 66 cm⁻¹, moving the atoms mostly along c, with 100% of its kinetic energy on Ba; and the lowest mode of the waves that double the cell, at the zone-boundary point q = (1, 0, 0), is 50 cm⁻¹, moving the atoms mostly along c, with 77% of its kinetic energy on Ba and 15% on Sr. A mode can be low because its atoms are heavy, so these shares needn't show which atom is held most loosely.", "A separate calculation of its harmonic spectrum, by frozen waves, found no imaginary mode at its own wavevectors.", "The remaining notes are on the crystal's structure and ground state.", "Without a U, the gap in r²SCAN of a compound with moments on an open d shell can be several times too narrow."]}, "run_times": {"this_property": ["Drawing of randomly displaced supercells: 2 s on 4 vCPUs (AMD EPYC).", "r²SCAN single point, 82 runs (spin-polarised): from 15 s (54 atoms, 6 k-points) to 2.3 min (90 atoms, 12 k-points) on 16 vCPUs, summing to 62 min.", "PBEsol+U single point, 4 runs (18 atoms, spin-polarised): from 16 s (30 k-points, light settings) to 25 s (36 k-points) on 4 vCPUs (AMD EPYC), summing to 82 s.", "PBEsol+U single point (18 atoms, 192 k-points, spin-polarised): 29 s on 16 vCPUs (AMD EPYC).", "PBEsol+U search for the lowest filling of the orbitals, 2 runs (18 atoms, 15 k-points, spin-polarised, light settings): 15 to 24 s each on 4 vCPUs (AMD EPYC).", "PBEsol+U relaxation (18 atoms, 36 k-points, spin-polarised, 6 steps): 19 s on 16 vCPUs (AMD EPYC).", "PBEsol+U single point with band energies, 2 runs (18 atoms, 192 k-points, spin-polarised): 35 s (bands at 38 k-points) and 41 s (bands at 93 k-points) on 16 vCPUs (AMD EPYC).", "PBEsol+U DFPT permittivity and Born charges with their ground state (18 atoms, 96 k-points, further k-points of its own for the field's response, spin-polarised): 1.9 min on 16 vCPUs (Intel Xeon).", "phono3py and FourPhonon, phonon Boltzmann transport with three-phonon scattering and randomly sampled four-phonon processes, after a fit of force constants to given forces (18 atoms, 378 three-phonon q-points): 6.2 min on 16 vCPUs (AMD EPYC).", "Together these used 19 vCPU-hours."]}}